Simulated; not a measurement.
{"formula": "Pt2S3", "space_group": "R-3m", "property": "lattice thermal conductivity", "of": {"temperature_K": 300}, "method": {"name": "the phonons' Boltzmann equation with three-phonon, four-phonon and isotope scattering but none by electrons, and wave-like tunnelling between branches, on forces from r²SCAN+rVV10", "program": "The DFT code, phono3py 4.13 and FourPhonon 1.3, with our own scripts for the force constants", "known_error": "In our test on six metals, against the lattice's part in published calculations that have the electrons' scattering, three came within 15% and three were about 2 to 4 times too high, and four carbides and nitrides that we checked for their high values were 4 to 9 times too high."}, "notes": ["The conductivity is a mean over directions, for the perfect lattice as it is at 0 K, whether or not that survives to this temperature.", "The force constants were fitted to the forces in 96 randomly displaced supercells, without the long-range forces of Born charges, which need a gap.", "The strongest bonds set the cubic forces' share, which says little of a loosely held atom.", "The carriers' medians are weighted by the heat that each mode carries, and that of the free path needn't be the product of the other two. These medians follow whichever modes still carry the heat, so more scattering can raise them.", "Branches are counted from the lowest at each wavevector.", "The phonons' mesh has 1,089 wavevectors, and a listed mode's share of the heat is that of all its equivalent wavevectors together. The modes nearest Γ also stand for the longer waves that the mesh misses, so their shares, and those of the lowest frequencies, depend on the mesh.", "Tunnelling between branches is in the conductivity, and is left out of the shares of the heat and of the medians.", "The grains' walls are taken to scatter every phonon.", "An element's sites are numbered in the order in which the structure lists them.", "The heat capacity and the diffusivity too are the vibrations' alone.", "The supercells' electrons are smeared by 0.2 eV, which weakens any anomaly that comes from the Fermi surface.", "Wavevectors q are in the reciprocal axes of the conventional cell.", "The values leave out spin–orbit coupling."], "caution": "Some of these results are doubtful; see the notes after them.", "values": {"conductivity_W_per_m_K": 47, "conductivity_by_axis_W_per_m_K": null, "isotopically_pure_conductivity_W_per_m_K": 49, "conductivity_in_100_nm_grains_W_per_m_K": 19, "frequency_below_which_heat_is_carried_in_100_nm_grains_cm-1": {"50%": 90, "90%": 150}, "percent_of_heat_by_the_lowest_three_branches_in_100_nm_grains": 25, "lattice_thermal_diffusivity_mm2_per_s": 23, "isochoric_heat_capacity_MJ_per_m3_K": 2.04, "heat_carriers": {"median_free_path_nm": 170, "median_speed_km_per_s": 2.6, "median_lifetime_ps": 47, "percent_of_heat_capacity_that_carries_half_the_heat": 4.9}, "frequency_below_which_heat_is_carried_cm-1": {"50%": 87, "90%": 130}, "percent_of_heat_by_frequency_cm-1": {"0 to 60": 24, "60 to 80": 13, "80 to 100": 33, "100 to 120": 13, "120 to 140": 11, "140 to 160": 3, "over 160": 3}, "percent_of_heat_by_branch": {"1": 6, "2": 6, "3": 13, "4": 11, "5": 5, "6": 14, "7 to 30": 45}, "modes_that_carry_the_most_heat": [{"branch": 9, "at": "q = (1/11, 1/11, 1/3)", "equivalent_wavevectors": 12, "frequency_cm-1": 87, "speed_km_per_s": 4.3, "lifetime_ps": 68, "percent_of_heat": 0.9}, {"branch": 9, "at": "q = (1/11, 1/11, 2/3)", "equivalent_wavevectors": 12, "frequency_cm-1": 87, "speed_km_per_s": 4.3, "lifetime_ps": 66, "percent_of_heat": 0.9}, {"branch": 9, "at": "q = (1/11, 1/11, 1)", "equivalent_wavevectors": 12, "frequency_cm-1": 87, "speed_km_per_s": 4.2, "lifetime_ps": 64, "percent_of_heat": 0.8}, {"branch": 9, "at": "q = (1/11, 1/11, 4/3)", "equivalent_wavevectors": 12, "frequency_cm-1": 87, "speed_km_per_s": 4.2, "lifetime_ps": 62, "percent_of_heat": 0.8}, {"branch": 8, "at": "q = (1/11, 0, 1)", "equivalent_wavevectors": 6, "frequency_cm-1": 55, "speed_km_per_s": 4.3, "lifetime_ps": 81, "percent_of_heat": 0.7}, {"branch": 8, "at": "q = (1/11, 1/11, 4/3)", "equivalent_wavevectors": 12, "frequency_cm-1": 85, "speed_km_per_s": 4.0, "lifetime_ps": 53, "percent_of_heat": 0.6}, {"branch": 8, "at": "q = (1/11, 1/11, 1)", "equivalent_wavevectors": 12, "frequency_cm-1": 86, "speed_km_per_s": 4.0, "lifetime_ps": 53, "percent_of_heat": 0.6}, {"branch": 8, "at": "q = (1/11, 1/11, 2/3)", "equivalent_wavevectors": 12, "frequency_cm-1": 86, "speed_km_per_s": 4.0, "lifetime_ps": 54, "percent_of_heat": 0.6}], "heat_capacity_weighted_anharmonic_linewidth_percent_of_frequency": 0.35, "cubic_forces_at_classical_thermal_displacements_percent_of_harmonic": 15, "four_phonon_percent_of_heat_carrying_phonons_scattering": 6, "tunnelling_percent_of_conductivity": 1}, "structure": {"cell": {"a": 3.574, "c": 48.754}, "sites": [["Pt", "6c", 0, 0, 0.0514], ["Pt", "6c", 0, 0, 0.149], ["S", "6c", 0, 0, 0.2569], ["S", "6c", 0, 0, 0.3599], ["S", "6c", 0, 0, 0.4611]], "relaxed_in": "r²SCAN+rVV10", "starting_structure": "a guess, made by putting other elements into another crystal's structure, and relaxing or resizing it with learned potentials"}, "ground_state": {"method": "r²SCAN+rVV10", "program": "dft", "energy_above_hull_meV_per_atom": 77, "magnetic_order": "none"}, "notes_on_the_results": {"notes": ["The values by direction aren't settled, since the mesh of phonons is too coarse for them.", "In r²SCAN+rVV10 the crystal has no gap, or one of under 0.1 eV. Heat that electrons carry, which is most of a good metal's, is left out, and so is their scattering of phonons. In our test, InAs, InSb and black phosphorus, whose calculated gaps are under 0.1 eV, came within 13% of their measured conductivities. Cu, TiC and θ-TaN came within 15% of the lattice's part in published calculations that have that scattering, but W was 4 times as high. Al was about 2 to 3.5 times as high as published even without it. TiN, HfN, TaC and NbC, which were checked for their high values, were 4 to 9 times as high as published lattice parts.", "The conductivity would be 10% higher without four-phonon scattering, and 22% lower in the relaxation-time approximation.", "By the fitted force constants, the lowest optical mode at Γ is 30 cm⁻¹, moving the atoms mostly perpendicular to c, with 82% of its kinetic energy on Pt (46% on Pt2 and 36% on Pt1) and 18% on S; and the lowest mode of the waves that double the cell, at q = (0, 0, 3/2), is 17 cm⁻¹, moving the atoms mostly perpendicular to c, with 84% of its kinetic energy on Pt (70% on Pt2 and 15% on Pt1) and 16% on S (11% on S3). Under 40 cm⁻¹ the fit can be off by tens of cm⁻¹, and can hide a weak instability.", "A separate calculation of its harmonic spectrum, by frozen waves, found no imaginary mode at its own wavevectors.", "The remaining notes are on the crystal's structure and ground state.", "The crystal's relaxation began in space group C2/m with 10 atoms in the primitive cell, and ended within 0.03 Å of the higher symmetry of space group R-3m."]}, "run_times": {"this_property": ["Drawing of randomly displaced supercells: 1 s on 4 vCPUs (AMD EPYC).", "r²SCAN+rVV10 single point, 100 runs: from 13 s (30 atoms, 32 k-points) to 57 s (50 atoms, 48 k-points) on 16 vCPUs (AMD EPYC), summing to 48 min.", "phono3py and FourPhonon, phonon Boltzmann transport with three-phonon scattering and randomly sampled four-phonon processes, after a fit of force constants to given forces (10 atoms, 1,089 three-phonon q-points): 4.9 min on 16 vCPUs (AMD EPYC).", "Together these used 14 vCPU-hours."]}}